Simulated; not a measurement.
{"formula": "Sr2Cu(PO4)2", "space_group": "C2/m", "property": "phonon spectrum", "method": {"name": "harmonic phonons by finite displacements in r²SCAN", "program": "The DFT code for the forces and phonopy 4.13 for the interpolation, with our own scripts for the force constants and sums", "known_error": "In our tests of r²SCAN on magnetic insulators, mostly with a U, the highest optical frequency at Γ, without any longitudinal shift, was typically 1% from the measured one and at worst 35% (17 crystals), and the entropy, which lacks the spins' part, up to 22% too low (4)."}, "notes": ["The force constants are from frozen waves at 8 distinct wavevectors, on a superlattice that is at least 10 Å across.", "Its magnetic state has less symmetry than its space group, as has any distortion that comes with it, which can split modes, and where it makes two kinds of one named point, the softer is listed.", "The LO–TO splitting is from Born charges and ε∞ found by perturbation theory with PBEsol+U, on the crystal as relaxed in PBEsol+U, with a U of 7 eV on Cu, so the longitudinal modes and the highest frequency are less sure than the rest.", "The optical frequencies at Γ are without the shift of the longitudinal modes.", "The sums over the modes are given whether or not the crystal survives to each temperature, and leave out anharmonicity, thermal expansion and the spins' part.", "An instability between the calculated wavevectors could be missed, as could a weak one to a uniform strain.", "The Debye temperature is that of a Debye spectrum with the same mean frequency, and can lie far from the usual one, which rests on the sound waves.", "The dispersion's lines are in the reciprocal axes of the conventional cell, and run from Γ up to the wave that doubles the primitive cell. A point with * is interpolated, which is least sure for the lowest branches, and can make a real mode imaginary. At ζ = 0 the longitudinal modes have their shift for that direction. The moments make some equivalent directions unlike. Each line is only one of those, and its indices don't say which.", "Wavevectors q are in the reciprocal axes of the conventional cell.", "The remaining notes are on the crystal's structure and ground state.", "r²SCAN can choose the wrong magnetic order, or give one to a crystal that really has none."], "caution": "The crystal's structure or ground state is in some doubt; see the notes after the results.", "values": {"has_imaginary_modes": false, "highest_frequency_cm-1": 1173, "optical_frequencies_at_gamma_cm-1": [90, 99, 120, 130, 139, 141, 146, 152, 170, 186, 188, 205, 231, 235, 244, 294, 312, 336, 419, 436, 463, 469, 539, 552, 560, 581, 620, 623, 937, 938, 948, 951, 1028, 1065, 1106, 1128], "highest_longitudinal_frequency_at_gamma_cm-1": 1163, "frequencies_at_zone_boundary_cm-1": {"q = (0, 0, 1/2)": [50, 59, 62, 91, 110, 127, 127, 131, 133, 145, 170, 174, 182, 214, 217, 227, 239, 242, 285, 320, 346, 432, 436, 444, 468, 545, 557, 566, 585, 628, 628, 937, 938, 951, 951, 1068, 1075, 1118, 1137], "q = (1, 0, 1/2)": [54, 93, 95, 112, 117, 121, 123, 141, 148, 150, 173, 182, 186, 192, 202, 225, 235, 244, 279, 312, 342, 419, 420, 440, 482, 542, 550, 565, 590, 616, 647, 933, 941, 948, 951, 1023, 1076, 1111, 1173], "q = (1, 0, 0)": [58, 78, 82, 91, 108, 117, 122, 137, 143, 148, 165, 168, 178, 193, 215, 217, 235, 244, 289, 321, 346, 419, 430, 442, 483, 543, 564, 570, 579, 613, 638, 933, 941, 948, 953, 1041, 1070, 1126, 1156], "q = (1/2, 1/2, 0)": [63, 85, 87, 104, 113, 127, 130, 136, 159, 166, 172, 179, 200, 204, 235, 237, 242, 268, 308, 311, 325, 414, 430, 483, 485, 535, 572, 575, 581, 598, 618, 927, 934, 975, 1021, 1031, 1046, 1113, 1132], "q = (1/2, 1/2, 1/2)": [81, 98, 101, 114, 122, 136, 139, 144, 152, 162, 167, 177, 196, 198, 233, 240, 248, 270, 307, 314, 324, 406, 419, 484, 484, 535, 568, 569, 583, 607, 621, 929, 933, 973, 1028, 1030, 1042, 1104, 1143]}, "dispersion_cm-1": {"(ζ, 0, 0)": {"ζ = 0": [0, 0, 0, 90, 99, 120, 130, 139, 141, 147, 152, 170, 188, 201, 205, 235, 244, 253, 294, 312, 350, 419, 436, 463, 469, 552, 560, 560, 581, 623, 626, 937, 938, 950, 951, 1045, 1065, 1128, 1147], "ζ = 1/2*": [37, 47, 87, 87, 104, 113, 123, 126, 136, 158, 168, 172, 172, 204, 206, 233, 233, 246, 293, 317, 348, 423, 426, 455, 477, 546, 562, 567, 581, 616, 633, 934, 940, 949, 952, 1042, 1069, 1126, 1152], "ζ = 1": [58, 78, 82, 91, 108, 117, 122, 137, 143, 148, 165, 168, 178, 193, 215, 217, 235, 244, 289, 321, 346, 419, 430, 442, 483, 543, 564, 570, 579, 613, 638, 933, 941, 948, 953, 1041, 1070, 1126, 1156]}, "(0, ζ, 0)": {"ζ = 0": [0, 0, 0, 90, 99, 120, 135, 139, 141, 146, 170, 171, 186, 188, 206, 231, 235, 244, 294, 336, 357, 419, 436, 463, 476, 539, 552, 570, 581, 620, 623, 938, 949, 951, 1028, 1033, 1065, 1106, 1128], "ζ = 1/2*": [58, 78, 104, 104, 106, 118, 129, 145, 160, 166, 170, 180, 199, 205, 234, 240, 241, 269, 309, 313, 323, 415, 430, 483, 486, 535, 572, 574, 582, 598, 619, 926, 935, 973, 1024, 1026, 1052, 1109, 1132], "ζ = 1": [58, 78, 82, 91, 108, 117, 122, 137, 143, 148, 165, 168, 178, 193, 215, 217, 235, 244, 289, 321, 346, 419, 430, 442, 483, 543, 564, 570, 579, 613, 638, 933, 941, 948, 953, 1041, 1070, 1126, 1156]}, "(0, 0, ζ)": {"ζ = 0": [0, 0, 0, 90, 99, 120, 130, 139, 143, 152, 159, 170, 188, 197, 205, 235, 244, 271, 294, 312, 340, 419, 436, 464, 469, 552, 558, 560, 581, 623, 629, 937, 938, 951, 951, 1065, 1073, 1127, 1128], "ζ = 1/4*": [27, 38, 66, 81, 99, 123, 128, 132, 148, 151, 161, 173, 183, 205, 209, 235, 237, 261, 289, 316, 343, 424, 436, 456, 469, 548, 557, 563, 584, 625, 629, 937, 938, 950, 952, 1067, 1074, 1121, 1134], "ζ = 1/2": [50, 59, 62, 91, 110, 127, 127, 131, 133, 145, 170, 174, 182, 214, 217, 227, 239, 242, 285, 320, 346, 432, 436, 444, 468, 545, 557, 566, 585, 628, 628, 937, 938, 951, 951, 1068, 1075, 1118, 1137]}}, "density_of_states": {"bin_width_cm-1": 100, "percent_of_modes": [8, 26, 14, 5, 10, 10, 5, 0, 0, 9, 6, 5]}, "mean_frequency_cm-1": 442, "mean_frequency_by_element_cm-1": {"Sr": 133, "Cu": 218, "P": 640, "O": 498}, "debye_temperature_of_the_mean_frequency_K": 848, "widest_gap_cm-1": 279, "branch_groups": [{"branches": 21, "range_cm-1": [0, 357], "kinetic_energy_percent": {"O": 48, "Sr": 28, "Cu": 13}}, {"branches": 4, "range_cm-1": [406, 489], "kinetic_energy_percent": {"O": 95}}, {"branches": 4, "range_cm-1": [535, 590], "kinetic_energy_percent": {"O": 75, "P": 23}}, {"branches": 2, "range_cm-1": [597, 647], "kinetic_energy_percent": {"O": 77, "P": 20}}, {"branches": 6, "range_cm-1": [926, 1092], "kinetic_energy_percent": {"O": 72, "P": 28}}, {"branches": 2, "range_cm-1": [1104, 1173], "kinetic_energy_percent": {"O": 58, "P": 42}}], "zero_point_energy_meV_per_atom": 82.2, "vibrational_free_energy_meV_per_atom": {"50 K": 82, "100 K": 80, "200 K": 70, "298 K": 54, "600 K": -30, "1000 K": -194}, "vibrational_entropy_J_per_K_mol_atoms": {"50 K": 1.5, "100 K": 5.5, "200 K": 13.1, "298 K": 19.4, "600 K": 33.2, "1000 K": 44.9}, "isochoric_heat_capacity_J_per_K_mol_atoms": {"50 K": 3.4, "100 K": 8.3, "200 K": 13.9, "298 K": 17.3, "600 K": 22.0, "1000 K": 23.7}, "isochoric_specific_heat_at_298_K_J_per_g_K": 0.523, "mean_on_site_force_constant_N_per_m": {"Sr": 109, "Cu": 238, "P": 1013, "O": 330}, "rms_displacement_along_one_axis_at_298_K_Å": {"Sr": 0.09, "Cu": 0.082, "P": 0.079, "O": 0.103}, "rms_displacement_along_one_axis_at_0_K_Å": {"Sr": 0.041, "Cu": 0.041, "P": 0.042, "O": 0.06}, "rms_displacement_by_axis_at_298_K_Å": {"Sr": {"a": 0.085, "b": 0.095, "c": 0.09}, "Cu": {"a": 0.08, "b": 0.071, "c": 0.097}, "P": {"a": 0.075, "b": 0.079, "c": 0.083}, "O": {"a": 0.093, "b": 0.109, "c": 0.109}}}, "structure": {"cell": {"a": 11.536, "b": 5.079, "c": 6.578, "beta": 106.5}, "sites": [["Sr", "4i", 0.3286, 0, 0.2839], ["Cu", "2a", 0, 0, 0], ["P", "4i", 0.3577, 0, 0.7914], ["O", "4i", 0.229, 0, 0.64], ["O", "4i", 0.4511, 0, 0.6696], ["O", "8j", 0.13, 0.2548, 0.0608]], "relaxed_in": "r²SCAN", "starting_structure": "a calculated one from the Open Quantum Materials Database"}, "ground_state": {"method": "r²SCAN", "program": "dft", "energy_above_hull_meV_per_atom": 0, "magnetic_order": "antiferromagnetic"}, "notes_on_the_results": {"notes": ["The zone's boundary is listed only where a wave doubles the cell. The softest mode there has 43% of its kinetic energy on Sr, 26% on O, 18% on Cu and 13% on P, and moves the atoms mostly along b.", "The forces are those of its calculated antiferromagnetic order at 0 K.", "The remaining notes are on the crystal's structure and ground state.", "The crystal's relaxation began in space group P-1 with 13 atoms in the primitive cell, and ended within 0.03 Å of the higher symmetry of space group C2/m.", "Without a U, the gap in r²SCAN of a compound with moments on an open d shell can be several times too narrow."]}, "run_times": {"this_property": ["r²SCAN single point, 190 runs (spin-polarised): from 14 s (26 atoms, 72 k-points) to 51 s (52 atoms, 36 k-points) on 16 vCPUs (AMD EPYC), summing to 1.8 h.", "PBEsol+U single point, 3 runs (26 atoms, spin-polarised): from 8 s (32 k-points) to 18 s (108 k-points) on 16 vCPUs (AMD EPYC), summing to 36 s.", "PBEsol+U search for the lowest filling of the orbitals (26 atoms, 12 k-points, spin-polarised, light settings): 20 s on 4 vCPUs (AMD EPYC).", "PBEsol+U relaxation (26 atoms, 32 k-points, spin-polarised, 6 steps): 16 s on 16 vCPUs (AMD EPYC).", "PBEsol+U single point with band energies, 3 runs (26 atoms, 108 k-points, spin-polarised): from 21 s (bands at 15 k-points) to 55 s (bands at 135 k-points) on 16 vCPUs (AMD EPYC), summing to 1.9 min.", "PBEsol+U DFPT permittivity and Born charges with their ground state (26 atoms, 48 k-points, further k-points of its own for the field's response, spin-polarised): 58 s on 16 vCPUs (AMD EPYC).", "phonopy, phonon spectrum and thermal properties from given force constants (13 atoms): 16 s on 4 vCPUs (Intel Xeon).", "phonopy, phonon density of states from given force constants (13 atoms): 7 s on 4 vCPUs (Intel Xeon).", "phonopy, phonon dispersion from given force constants (13 atoms): 1 s on 4 vCPUs (Intel Xeon).", "Together these used 30 vCPU-hours."]}}